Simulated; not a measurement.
{"formula": "NdVO4", "space_group": "I4_1/amd", "property": "the optical frequencies, with the atoms that move in each", "method": {"name": "lattice dynamics at Γ, starting from the crystal as relaxed in PBEsol", "program": "our DFT code", "run_in": "PBEsol", "as_run": ["Our DFT code calculated the vibrations at Γ by perturbation theory in PBEsol, for the relaxed crystal."], "in_general": "The harmonic frequencies at the zone centre of the primitive cell are calculated in the ground state's own method and magnetic order, for a metal or an insulator. They leave out the longitudinal shift, anharmonicity and the rest of the zone, so they can't show that a crystal is stable. Against 15 or more crystals' measurements, r²SCAN's and HSE06's highest frequency was typically 2 or 3% off, more if soft. Our DFT code gives the force constants, or VASP the forces on displaced atoms, from which our own scripts take them. The scripts impose the crystal's symmetry and the acoustic sum rule, and find the modes.", "caveats": ["Our PAW files hold the 4f electrons of Nd in the core, as those of a trivalent ion, so its 4f moments and levels are left out unless a method treats that shell by name."]}, "notes": ["Our DFT code calculated the vibrations at Γ by perturbation theory in PBEsol, for the relaxed crystal."], "values": {"lowest_optical_vibration_at_Γ_in_cm⁻¹": 82, "highest_vibration_at_Γ_without_the_longitudinal_shift_in_cm⁻¹": 884}, "structure": {"origin_choice": 2, "cell": {"a": 7.338, "c": 6.39}, "sites": [["Nd", "4a", 0, 0.75, 0.125], ["V", "4b", 0, 0.25, 0.375], ["O", "16h", 0, 0.0703, 0.2048]], "relaxed_in": "PBEsol", "starting_structure": "a measured one from the Crystallography Open Database"}, "notes_on_the_results": {"notes": ["Optical vibrations at Γ in cm⁻¹, each with the element that has the largest share of its kinetic energy: 82 (100% O), 114 (×2, 54% Nd), 128 (85% Nd), 154 (100% O), 156 (×2, 54% O), 165 (×2, 39% O), 229 (45% O), 242 (×2, 65% O), 245 (50% O), 260 (100% O), 266 (×2, 90% O), 297 (×2, 79% O), 326 (100% O), 369 (×2, 89% O), 380 (100% O), 441 (68% O), 446 (100% O), 466 (77% O), 781 (×2, 67% O), 806 (62% O), 812 (66% O), 819 (×2, 69% O), 873 (100% O), 884 (100% O). In a polar crystal these are the transverse frequencies.", "Each element's frequency in cm⁻¹, if one of its atoms moved in every primitive cell, all in step, with the other atoms held, as a root mean square over sites and directions: Nd 147, V 507 and O 486. The root mean square of all the frequencies at Γ, with the three acoustic ones as zero, is 451 cm⁻¹."]}, "run_times": {"this_calculation": ["Our DFT code, PBEsol DFPT Γ-point phonons with their ground state (12 atoms, 5×5×5 k-mesh): 61 s on 16 vCPUs (Intel Xeon)."]}}